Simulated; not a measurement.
{"formula": "Sc3Pd12Cu", "space_group": "P4/mmm", "property": "optical response and colour of a metal", "method": {"name": "r²SCAN", "program": "dft", "known_error": "In our tests on 21 metals, its reflectance near 633 nm missed the measured one by 4 percentage points in the median, but by 19 to 28 in copper, TiN and AuAl₂, and in an earlier test by 38 in VN."}, "notes": ["The spectrum is that of independent particles, without local fields or spin–orbit coupling. The free electrons' damping isn't calculated, but taken as 0.1 eV. The transitions between bands are smeared by 0.1 eV, and their lifetimes, which would smooth peaks and dips, are left out.", "A reflectance is a flat surface's at normal incidence, and the colour is that of its mirror reflection in daylight. They and ε are means over polarisations. The film is free-standing and has that mean ε, and the sunlight is AM1.5G. The sphere is far smaller than the wavelength, and a value for a range is a mean over photon energy. The dip is the lowest clear local minimum from 390 to 750 nm, and its place is only rough.", "The lowest plasmon is taken as the first energy at which ε₁ rises through zero with an ε₂ under 2, or under 5 if that zero is sharp. The strongest peak of energy loss can lie far higher. Over 8 eV ε₁ often grazes zero, so the plasmon can be many eV wide, and another zero could have counted. Its energy hasn't been tested against measurement."], "values": {"unscreened_plasma_energy_of_free_electrons_eV": 3.9, "least_unscreened_plasma_energy_over_polarisations_eV": 3.12, "polarisation_of_plasmon_and_onset": "across c", "lowest_plasmon_eV": 8.94, "interband_onset_eV": null, "reflectance_percent": {"450 nm": 67, "550 nm": 57, "633 nm": 49, "650 nm": 48}, "permittivity_at_633_nm": {"ε1": 13, "ε2": 21}, "dip_in_reflectance": {"wavelength_nm": 740, "reflectance_percent": 45}, "interband_ε2": {"0.5 eV": 49, "0.75 eV": 35, "1 eV": 22, "1.25 eV": 20, "1.5 eV": 16, "2 eV": 22, "3 eV": 13, "5 eV": 7.0}, "colour_CIELAB": {"L*": 80, "a*": -3, "b*": -8, "C*": 9}, "sunlight_absorbed_by_an_opaque_piece_percent": 42, "daylight_through_a_10_nm_film_percent": 14, "width_of_hyperbolic_range_eV": 0.0, "absorption_of_a_small_sphere_in_water_um2_per_um3": {"400 to 700 nm": 11, "700 to 1350 nm": 6.6}, "mean_interband_ε2_from_800_to_2500_nm": 27}, "structure": {"cell": {"a": 3.949, "c": 15.723}, "sites": [["Sc", "1a", 0, 0, 0], ["Sc", "2g", 0, 0, 0.2546], ["Pd", "1c", 0.5, 0.5, 0], ["Pd", "1d", 0.5, 0.5, 0.5], ["Pd", "2h", 0.5, 0.5, 0.2539], ["Pd", "4i", 0, 0.5, 0.1271], ["Pd", "4i", 0, 0.5, 0.3807], ["Cu", "1b", 0, 0, 0.5]], "relaxed_in": "r²SCAN", "starting_structure": "a calculated one from the Alexandria database"}, "ground_state": {"method": "r²SCAN", "program": "dft", "energy_above_hull_meV_per_atom": 19, "magnetic_order": "none"}, "notes_on_the_results": {"notes": ["The free electrons' plasma energy is 3.90 eV (4.2 across c and 3.1 along c). The plasmon is given for light polarised across c, where the crystal conducts best. That polarisation's ε₁ first rises through zero at 1.42 eV, but with an ε₂ of 17 that is too damped to count as a plasmon. The lowest zero that is sharp, or has little loss, is the plasmon at 8.94 eV.", "Up to 8 eV, the mean ε₂ of the transitions between bands has local peaks of 33 at 2.4 eV and 14 at 3.9 eV. For light polarised across c, the ε₂ of the transitions between bands is already over 1 at 0.3 eV, the lowest energy that is looked at, so no onset is given. A clear window, in which it stays under 1 just above the plasmon, is looked for only where the plasmon lies under 5 eV.", "Between 0.5 and 5 eV, a small sphere of it in water absorbs with its most prominent peak at 1.48 eV, where its cross-section for each volume is 8.4 μm² per μm³ and ε is 1.9 + 16i for the polarisation that absorbs most. By 5 eV that cross-section has risen further, to 75. The sphere's plasmon needs ε₁ near −3.5 and a small ε₂.", "From 1.28 eV to 1.42 eV, ε₁ is negative for one polarisation and positive for another, and that is the widest of several such stretches. But to count as hyperbolic it has to be larger in size than ε₂ in both, and no such range is 0.05 eV wide. Within that stretch it comes nearest at 1.35 eV, where ε is −1.4 + 19i across c and 1.5 + 20i along c."]}, "run_times": {"this_property": ["r²SCAN single point with independent-particle optics (16 atoms, 256 k-points, 128-point k-mesh for the optics, 286 bands, k·p interpolation between the k-points): 3.0 min on 4 vCPUs (AMD EPYC)."]}}